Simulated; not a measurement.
{"formula": "Rb4SnO4", "space_group": "P-1", "property": "band gap", "method": {"name": "HSE06, without phonons or spin–orbit coupling, but for the values that name the coupling", "program": "dft", "known_error": "In our tests on 31 oxides and halides of Zn, Cd, Ga, In, Ge, Sn or Sb, HSE06's gap was nearly always narrower than the measured one, by 0.55 eV on average."}, "notes": ["The change that spin–orbit coupling makes to the gap is from HSE06 made self-consistent with it.", "Coordinates of k are in the reciprocal axes of the conventional cell."], "values": {"band_gap_eV": 3.8, "gap_type": "indirect", "valence_top_at": "zone-boundary point k = (0.5, 0.5, 0)", "conduction_bottom_at": "Γ", "least_direct_gap_eV": 3.86, "least_direct_gap_at": "Γ", "band_gap_with_spin_orbit_eV": 3.8, "least_direct_gap_with_spin_orbit_eV": 3.86}, "structure": {"cell": {"a": 6.787, "b": 6.816, "c": 10.127, "alpha": 71.57, "beta": 79.09, "gamma": 66.5}, "sites": [["Rb", "2i", 0.2139, 0.4658, 0.1217], ["Rb", "2i", 0.2371, 0.2633, 0.5318], ["Rb", "2i", 0.2572, 0.9114, 0.3374], ["Rb", "2i", 0.278, 0.0065, 0.9426], ["Sn", "2i", 0.2747, 0.6564, 0.7475], ["O", "2i", 0.039, 0.7999, 0.8745], ["O", "2i", 0.1266, 0.6632, 0.5957], ["O", "2i", 0.4497, 0.3529, 0.8505], ["O", "2i", 0.4613, 0.8348, 0.6881]], "relaxed_in": "r²SCAN", "starting_structure": "a measured one from the Crystallography Open Database"}, "ground_state": {"method": "r²SCAN", "program": "dft", "energy_above_hull_meV_per_atom": 0, "band_gap_eV": 2.82, "band_gap_with_spin_orbit_eV": 2.82, "magnetic_order": "none"}, "run_times": {"this_property": ["HSE06 single point with band energies, 2 runs (18 atoms): 17 s (12 k-points, bands at 1 k-point) and 30 s (24 k-points, bands at 4 k-points) on 16 vCPUs (AMD EPYC).", "HSE06+SOC single point with band energies (18 atoms, 12 k-points, bands at 1 k-point): 78 s on 32 vCPUs (AMD EPYC).", "Together these used 54 vCPU-minutes."]}}